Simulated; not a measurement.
{"fragment": "HCOO", "formula": "CHO2", "covered_by": "(Cp)*, 4 in the cell, or 2.3 a nm²", "abbreviations": {"Cp": "cyclopentadienyl, C5H5"}, "face": "Mo(110)", "about": "Part of a network of reactions for the thermal atomic layer deposition of Mo on itself. The slab was cut from the crystal at rev-vdW-DF2's lattice (a = 3.149 Å), and is 6.7 Å thick, with its lowest 50% of atoms held. In rev-vdW-DF2's tests of this slab with Cl, CO and an adatom, a finer k-mesh than the energies' moved an energy of adsorption by up to 0.03 eV (1.5%), a wider cell (where the site was the same) by 0.02 eV (0.8%), and more held layers by 0.02 eV (0.9%), where the percentages are of those energies' mean size. ", "method": "Plane-wave PAW DFT in our DFT code. rev-vdW-DF2 made the structures and vibrations, from starts that learned potentials proposed, and r²SCAN+rVV10, optB88-vdW and RPBE are single points on those structures. optB88-vdW is close kin to rev-vdW-DF2, so their agreement shows little. RPBE has no dispersion, so it binds large fragments too weakly, to the slab and to each other. A star marks what is adsorbed. Energies are electronic, with no zero-point energy unless they say so. PET-MAD ran with D3 dispersion. The slab is Mo100, with its lowest 50 atoms held, in a cell of 1.75 nm² by 22.5 Å, with a dipole correction. Its k-mesh is 2×2 shifted for structures and 3×3 for energies, which are extrapolated from a Gaussian smearing of 0.2 eV. Each energy had a search for lower electronic states. rev-vdW-DF2's also tested for a magnet, and the other methods have spin only where it found one. In a bond or a structure the slab's atoms are marked (s) and the layer's (l), and z is from the slab's highest atom under the layer alone. Atoms count as bonded within 1.22 times the sum of their covalent radii plus 0.1 Å, and hollows of different stacking aren't told apart. Wavenumbers are with the slab held still, so by the reduced mass the stretch of a bond to one of its atoms is too low, by up to about half where that atom is much the lighter. The layer is held still too, so the stretch of a heavy atom's bond to one of its light atoms can be several times too low. The layer's copies are spectators, and whatever the equation names is added to them. Every structure has that same count, which stay whole on the slab but are arranged anew, and its energy is taken against the layer alone, as its own search arranged it, which needn't be the lowest way. What is added can squeeze the spectators into the rest of a small cell, which can cost more than on a wide face at this coverage. Only a metal atom that is added, bare or in a complex, may bond to spectators, and not if one of its ligands is their like. Any other bond to one counts as another species, and so as another step. Whether such a layer would form, or last at a process's temperature, isn't tested here.", "the_layer_alone_in_rev-vdW-DF2": {"copies_by_their_bonds": {"C to 1 Mo; C to 2 Mo (×4)": 4}}, "known_errors": ["Against 9 binding energies of H, O and small molecules on Ru, Rh and Ir, derived from measurements, the mean absolute error was 0.33 eV (29% of the mean size) in rev-vdW-DF2, 0.49 (43%) in r²SCAN+rVV10, 0.33 (29%) in optB88-vdW and 0.29 (25%) in RPBE. In rev-vdW-DF2, all of them were too strong. RPBE's error is mostly that of NH₃ and two alkanes, which it binds too weakly or not at all. In rev-vdW-DF2, 7 differences between them of over 0.2 eV (0.61 on average) were 25% off, and 100% had the right sign. So rev-vdW-DF2 missed our pass mark (0.2 eV and 25%, with differences under 50% off and 85% right in sign). Trends between faces are barely tested. No measured case had a halogen, a precursor or a large ligand, or was on Mo or a compound.", "That check is of clean faces. Among spectators only two values were checked, water's binding among O on Ru and CO's barrier to burning among O on Rh (with 0.44 of a layer, against the measured 0.5), and the mean absolute error was 0.18 eV (20% of the mean size) in rev-vdW-DF2, 0.33 (37%) in r²SCAN+rVV10, 0.18 (21%) in optB88-vdW and 0.27 (30%) in RPBE. These are too few for a pass.", "A lower arrangement may exist. A fragment that is no step's reactant has seldom had such a start.", "Of 161 random states and tops on covered faces, a search twice as long from another seed found one lower by over 0.1 eV for 29 (18%), by 1.12 eV at most, and only a higher one for 25. It found one for 1 of the 2 that had none.", "In 14 random cases with no spin in the narrower cells, VASP's r²SCAN+rVV10 gave the saddles' heights over their two ends within 0.008 eV of this program's on average (1.0% of their mean size), and 0.04 eV at worst."], "search": "The learned potential PET-MAD relaxed 73 starts, and then 32 changes to the lowest. Some were set aside, as it bonded to a spectator (1 start). Another learned potential relaxed the lowest again. DFT relaxed 4 of the proposed structures.", "reaction": "2 H2O(g) + CH4(g) → HCOO* + 3.5 H2(g)", "its_energy_eV": {"covered": {"rev-vdW-DF2": -0.26, "r²SCAN+rVV10": -0.22, "optB88-vdW": -0.37, "RPBE": 1.16, "range": "1.53 eV, 304% of their mean size (0.15 eV without RPBE)", "signs": "differ, but only by RPBE's"}, "clean": {"rev-vdW-DF2": -0.16, "r²SCAN+rVV10": -0.11, "optB88-vdW": -0.26, "RPBE": 0.98}}, "rise_from_the_clean_face_eV": {"rev-vdW-DF2": -0.1, "r²SCAN+rVV10": -0.11, "optB88-vdW": -0.11, "RPBE": 0.18, "range": "0.29 eV, 232% of their mean size (0.01 eV without RPBE)", "signs": "differ, but only by RPBE's"}, "in_rev-vdW-DF2": {"bonded": "O to 2 Mo (×2); C to 2 Mo", "bonded_on_the_clean_face": "O to 2 Mo (×2); C to 2 Mo", "bonds_to_the_slab_Å": {"O1–Mo(s)": [2.19, 2.2], "C2–Mo(s)": [2.29, 2.52], "O4–Mo(s)": [2.15, 2.24]}, "own_bonds_Å": {"O1–C2": 1.37, "C2–H3": 1.1, "C2–O4": 1.37}, "bader_charge_e": -1.34, "bader_charges_e": {"O1": -1.11, "C2": 0.83, "H3": 0.04, "O4": -1.1}, "work_function_eV": {"the_layer_alone": 3.47, "with_it": 3.59}, "wavenumbers_cm-1": "155 216 243 341 376 472 584 827 1056 1068 1288 2957", "to_the_nearest_spectators_Å": ["H3–H(l) 2.30", "O4–C(l) 2.91", "O1–H(l) 3.19"], "structure_Å": "O1 0.00 0.00 1.63; C2 -1.09 -0.82 1.79; H3 -1.01 -1.47 2.67; O4 -2.34 -0.27 1.66; Mo(s) 0.60 -1.34 0.00; Mo(s) -0.32 1.23 -0.16; Mo(s) -2.14 -1.42 -0.15; Mo(s) -3.11 1.14 0.11; H(l) -0.55 -3.73 2.66; C(l) -4.70 1.40 1.96; H(l) 0.84 2.90 2.64"}, "notes": ["Some of the clean face's values are from a cell of another width."], "run_times": ["a search for a fragment's layers with the learned potential PET-MAD (190 atoms): 2,971 s on 16 vCPUs (AMD EPYC).", "anneals by molecular dynamics, and relaxations with a learned potential, and not DFT (140 atoms): 164 s on one shared H100.", "relaxations with a learned potential, and not DFT, 2 runs (140 to 144 atoms): 1 to 3 s each on one shared H100.", "rev-vdW-DF2 relaxation of a slab in our DFT code, 8 runs (140 to 144 atoms): 162 to 702 s each on 16 vCPUs (AMD EPYC, Intel Xeon).", "rev-vdW-DF2 single point on a slab in our DFT code, with a search for lower electronic states, 4 runs (140 to 144 atoms): 57 to 908 s each on 16 vCPUs (AMD EPYC, Intel Xeon).", "a search for a fragment's poses with the learned potential PET-MAD (104 atoms): 694 s on 16 vCPUs (Intel Xeon).", "a search for a fragment's poses among spectators with the learned potential PET-MAD (144 atoms): 689 s on 16 vCPUs (AMD EPYC).", "r²SCAN+rVV10 single point on a slab in our DFT code, with a search for lower electronic states, 2 runs (140 to 144 atoms): 674 to 729 s each on 16 vCPUs (Intel Xeon).", "optB88-vdW single point on a slab in our DFT code, with a search for lower electronic states, 2 runs (140 to 144 atoms): 139 to 539 s each on 16 vCPUs (AMD EPYC, Intel Xeon).", "RPBE single point on a slab in our DFT code, with a search for lower electronic states, 2 runs (140 to 144 atoms): 93 to 145 s each on 16 vCPUs (AMD EPYC, Intel Xeon).", "rev-vdW-DF2 force constants of an adsorbate by finite differences in our DFT code (144 atoms): 839 s on 16 vCPUs (AMD EPYC)."]}